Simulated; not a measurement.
{"series": "Responses to fields and strains: Fluorite oxides with 1 Y on cation sites, 1 Sc on cation sites and 1 anion vacancy, in a cell of 32 formula units, stress-free", "what_changes": "the host", "about": "These values are gathered from the members' own records, and the series may have further members that aren't given here. A pair of members is compared in the methods that have both. The methods disagree on it if two put it in opposite orders, each by more than any stated margin, and it's otherwise too close to tell if one is within that margin. Signs are counted likewise. A percentage is null where the mean size is within the margin. Agreement between methods doesn't show that they're right.", "quantities": [{"quantity": "the polar phase's mean static permittivity", "methods_and_checks": ["DFT, for one domain at 0 K, from structures that the learned potential PET-MAD proposed. Each functional has its own relaxations. Against measurements, the static permittivity of stress-free cells in r²SCAN+rVV10 had errors of −31 to +145% (8 values) in HfO2 and its alloys and −11 to +27% (6 values) in ZrO2 and its alloys."], "members": [{"member": "Hf0.5Zr0.5O2", "r²SCAN+rVV10": 22.6, "r²SCAN": 23.3, "PBEsol": 23.9, "LDA": 22.6, "HSE06": 22.4}, {"member": "HfO2", "r²SCAN+rVV10": 20.8, "r²SCAN": 21.4, "PBEsol": 22.1, "LDA": 20.9, "HSE06": 20.6}, {"member": "ZrO2", "r²SCAN+rVV10": 24.8, "r²SCAN": 25.6, "PBEsol": 26.1, "LDA": 24.5, "HSE06": 24.5}], "agreement": {"margin": 0.2, "all methods": {"on_each_member's_sign": {"agree": 3, "disagree": 0}, "on_each_pair's_order": {"agree": 3, "disagree": 0}}, "r²SCAN against r²SCAN+rVV10": {"on_each_member's_sign": {"agree": 3, "disagree": 0}, "on_each_pair's_order": {"agree": 3, "disagree": 0}, "mean_difference": 0.7, "mean_absolute_difference_as_percent_of_the_mean_size": 3.1, "mean_absolute_difference_in_changes_between_members_as_percent_of_their_mean_size": 5.0}, "PBEsol against r²SCAN+rVV10": {"on_each_member's_sign": {"agree": 3, "disagree": 0}, "on_each_pair's_order": {"agree": 3, "disagree": 0}, "mean_difference": 1.3, "mean_absolute_difference_as_percent_of_the_mean_size": 5.7, "mean_absolute_difference_in_changes_between_members_as_percent_of_their_mean_size": 0.0}, "LDA against r²SCAN+rVV10": {"on_each_member's_sign": {"agree": 3, "disagree": 0}, "on_each_pair's_order": {"agree": 3, "disagree": 0}, "mean_difference": -0.0667, "mean_absolute_difference_as_percent_of_the_mean_size": 0.6, "mean_absolute_difference_in_changes_between_members_as_percent_of_their_mean_size": 10.0}, "HSE06 against r²SCAN+rVV10": {"on_each_member's_sign": {"agree": 3, "disagree": 0}, "on_each_pair's_order": {"agree": 3, "disagree": 0}, "mean_difference": -0.233, "mean_absolute_difference_as_percent_of_the_mean_size": 1.0, "mean_absolute_difference_in_changes_between_members_as_percent_of_their_mean_size": 2.5}}}, {"quantity": "the polar phase's e33, in C/m²", "methods_and_checks": ["DFT, for one domain at 0 K, from structures that the learned potential PET-MAD proposed. Each functional has its own relaxations. Signs are for an axis along the polarisation, as counted from the fluorite structure. This quantity wasn't checked against measurements in HfO2 or ZrO2."], "members": [{"member": "Hf0.5Zr0.5O2", "r²SCAN+rVV10": -1.35, "r²SCAN": -1.19, "PBEsol": -1.27, "LDA": -1.46, "HSE06": -1.16}, {"member": "HfO2", "r²SCAN+rVV10": -1.27, "r²SCAN": -1.15, "PBEsol": -1.21, "LDA": -1.35, "HSE06": -1.16}, {"member": "ZrO2", "r²SCAN+rVV10": -1.46, "r²SCAN": -1.27, "PBEsol": -1.37, "LDA": -1.6, "HSE06": -1.19}], "agreement": {"margin": 0.015, "all methods": {"on_each_member's_sign": {"agree": 3, "disagree": 0}, "on_each_pair's_order": {"agree": 2, "disagree": 0, "too_close_to_tell": 1}}, "r²SCAN against r²SCAN+rVV10": {"on_each_member's_sign": {"agree": 3, "disagree": 0}, "on_each_pair's_order": {"agree": 3, "disagree": 0}, "mean_difference": 0.157, "mean_absolute_difference_as_percent_of_the_mean_size": 11.5, "mean_absolute_difference_in_changes_between_members_as_percent_of_their_mean_size": 36.8}, "PBEsol against r²SCAN+rVV10": {"on_each_member's_sign": {"agree": 3, "disagree": 0}, "on_each_pair's_order": {"agree": 3, "disagree": 0}, "mean_difference": 0.0767, "mean_absolute_difference_as_percent_of_the_mean_size": 5.6, "mean_absolute_difference_in_changes_between_members_as_percent_of_their_mean_size": 15.8}, "LDA against r²SCAN+rVV10": {"on_each_member's_sign": {"agree": 3, "disagree": 0}, "on_each_pair's_order": {"agree": 3, "disagree": 0}, "mean_difference": -0.11, "mean_absolute_difference_as_percent_of_the_mean_size": 8.1, "mean_absolute_difference_in_changes_between_members_as_percent_of_their_mean_size": 31.6}, "HSE06 against r²SCAN+rVV10": {"on_each_member's_sign": {"agree": 3, "disagree": 0}, "on_each_pair's_order": {"agree": 2, "disagree": 0, "too_close_to_tell": 1}, "mean_difference": 0.19, "mean_absolute_difference_as_percent_of_the_mean_size": 14.0, "mean_absolute_difference_in_changes_between_members_as_percent_of_their_mean_size": 84.2}}}, {"quantity": "the polar phase's d33 with its plane clamped, in pm/V", "methods_and_checks": ["DFT, for one domain at 0 K, from structures that the learned potential PET-MAD proposed. Each functional has its own relaxations. Signs are for an axis along the polarisation, as counted from the fluorite structure. This quantity wasn't checked against measurements in HfO2 or ZrO2."], "members": [{"member": "Hf0.5Zr0.5O2", "r²SCAN+rVV10": -3.5, "r²SCAN": -3.08, "PBEsol": -3.44, "LDA": -3.8, "HSE06": -2.92}, {"member": "HfO2", "r²SCAN+rVV10": -3.19, "r²SCAN": -2.87, "PBEsol": -3.18, "LDA": -3.4, "HSE06": -2.85}, {"member": "ZrO2", "r²SCAN+rVV10": -3.9, "r²SCAN": -3.37, "PBEsol": -3.79, "LDA": -4.28, "HSE06": -3.04}], "agreement": {"margin": 0.05, "all methods": {"on_each_member's_sign": {"agree": 3, "disagree": 0}, "on_each_pair's_order": {"agree": 3, "disagree": 0}}, "r²SCAN against r²SCAN+rVV10": {"on_each_member's_sign": {"agree": 3, "disagree": 0}, "on_each_pair's_order": {"agree": 3, "disagree": 0}, "mean_difference": 0.423, "mean_absolute_difference_as_percent_of_the_mean_size": 12.0, "mean_absolute_difference_in_changes_between_members_as_percent_of_their_mean_size": 29.6}, "PBEsol against r²SCAN+rVV10": {"on_each_member's_sign": {"agree": 3, "disagree": 0}, "on_each_pair's_order": {"agree": 3, "disagree": 0}, "mean_difference": 0.06, "mean_absolute_difference_as_percent_of_the_mean_size": 1.7, "mean_absolute_difference_in_changes_between_members_as_percent_of_their_mean_size": 14.1}, "LDA against r²SCAN+rVV10": {"on_each_member's_sign": {"agree": 3, "disagree": 0}, "on_each_pair's_order": {"agree": 3, "disagree": 0}, "mean_difference": -0.297, "mean_absolute_difference_as_percent_of_the_mean_size": 8.4, "mean_absolute_difference_in_changes_between_members_as_percent_of_their_mean_size": 23.9}, "HSE06 against r²SCAN+rVV10": {"on_each_member's_sign": {"agree": 3, "disagree": 0}, "on_each_pair's_order": {"agree": 3, "disagree": 0}, "mean_difference": 0.593, "mean_absolute_difference_as_percent_of_the_mean_size": 16.8, "mean_absolute_difference_in_changes_between_members_as_percent_of_their_mean_size": 73.2}}}, {"quantity": "the tetragonal phase's mean static permittivity", "methods_and_checks": ["DFT, for one domain at 0 K, from structures that the learned potential PET-MAD proposed. Each functional has its own relaxations. Against measurements, the static permittivity of stress-free cells in r²SCAN+rVV10 had errors of −31 to +145% (8 values) in HfO2 and its alloys and −11 to +27% (6 values) in ZrO2 and its alloys."], "members": [{"member": "Hf0.5Zr0.5O2", "note": "In r²SCAN the tetragonal cell has distorted with the cell's own period, and only 53% of the Hf and Zr that could have eight bonds keep them. That can halve its permittivity. The other methods are in a less distorted form.", "r²SCAN+rVV10": 51.3, "r²SCAN": 36.3, "PBEsol": 55.3, "LDA": 41.1, "HSE06": 55.5}, {"member": "HfO2", "note": "In every method the tetragonal cell has distorted with the cell's own period, and only 42 to 61% of the Hf and Zr that could have eight bonds keep them. That can halve its permittivity.", "r²SCAN+rVV10": 36.4, "r²SCAN": 37.1, "PBEsol": 36.2, "LDA": 35.0, "HSE06": 33.4}, {"member": "ZrO2", "r²SCAN+rVV10": 43.9, "r²SCAN": 51.1, "PBEsol": 47.3, "LDA": 37.3, "HSE06": 47.8}], "agreement": {"margin": 0.4, "all methods": {"on_each_member's_sign": {"agree": 3, "disagree": 0}, "on_each_pair's_order": {"agree": 1, "disagree": 2}}, "r²SCAN against r²SCAN+rVV10": {"on_each_member's_sign": {"agree": 3, "disagree": 0}, "on_each_pair's_order": {"agree": 1, "disagree": 2}, "mean_difference": -2.37, "mean_absolute_difference_as_percent_of_the_mean_size": 17.4, "mean_absolute_difference_in_changes_between_members_as_percent_of_their_mean_size": 149.0}, "PBEsol against r²SCAN+rVV10": {"on_each_member's_sign": {"agree": 3, "disagree": 0}, "on_each_pair's_order": {"agree": 3, "disagree": 0}, "mean_difference": 2.4, "mean_absolute_difference_as_percent_of_the_mean_size": 5.8, "mean_absolute_difference_in_changes_between_members_as_percent_of_their_mean_size": 28.2}, "LDA against r²SCAN+rVV10": {"on_each_member's_sign": {"agree": 3, "disagree": 0}, "on_each_pair's_order": {"agree": 3, "disagree": 0}, "mean_difference": -6.07, "mean_absolute_difference_as_percent_of_the_mean_size": 13.8, "mean_absolute_difference_in_changes_between_members_as_percent_of_their_mean_size": 59.1}, "HSE06 against r²SCAN+rVV10": {"on_each_member's_sign": {"agree": 3, "disagree": 0}, "on_each_pair's_order": {"agree": 3, "disagree": 0}, "mean_difference": 1.7, "mean_absolute_difference_as_percent_of_the_mean_size": 8.4, "mean_absolute_difference_in_changes_between_members_as_percent_of_their_mean_size": 48.3}}}, {"quantity": "the monoclinic phase's mean static permittivity", "methods_and_checks": ["DFT, for one domain at 0 K, from structures that the learned potential PET-MAD proposed. Each functional has its own relaxations. Against measurements, the static permittivity of stress-free cells in r²SCAN+rVV10 had errors of −31 to +145% (8 values) in HfO2 and its alloys and −11 to +27% (6 values) in ZrO2 and its alloys."], "members": [{"member": "Hf0.5Zr0.5O2", "r²SCAN+rVV10": 18.2, "r²SCAN": 18.6, "PBEsol": 19.1, "LDA": 18.1, "HSE06": 17.9}, {"member": "HfO2", "r²SCAN+rVV10": 17.1, "r²SCAN": 17.4, "PBEsol": 18.0, "LDA": 17.2, "HSE06": 16.8}, {"member": "ZrO2", "r²SCAN+rVV10": 19.4, "r²SCAN": 19.8, "PBEsol": 20.3, "LDA": 19.1, "HSE06": 19.0}], "agreement": {"margin": 0.2, "all methods": {"on_each_member's_sign": {"agree": 3, "disagree": 0}, "on_each_pair's_order": {"agree": 3, "disagree": 0}}, "r²SCAN against r²SCAN+rVV10": {"on_each_member's_sign": {"agree": 3, "disagree": 0}, "on_each_pair's_order": {"agree": 3, "disagree": 0}, "mean_difference": 0.367, "mean_absolute_difference_as_percent_of_the_mean_size": 2.0, "mean_absolute_difference_in_changes_between_members_as_percent_of_their_mean_size": 4.3}, "PBEsol against r²SCAN+rVV10": {"on_each_member's_sign": {"agree": 3, "disagree": 0}, "on_each_pair's_order": {"agree": 3, "disagree": 0}, "mean_difference": 0.9, "mean_absolute_difference_as_percent_of_the_mean_size": 4.9, "mean_absolute_difference_in_changes_between_members_as_percent_of_their_mean_size": 0.0}, "LDA against r²SCAN+rVV10": {"on_each_member's_sign": {"agree": 3, "disagree": 0}, "on_each_pair's_order": {"agree": 3, "disagree": 0}, "mean_difference": -0.1, "mean_absolute_difference_as_percent_of_the_mean_size": 0.9, "mean_absolute_difference_in_changes_between_members_as_percent_of_their_mean_size": 17.4}, "HSE06 against r²SCAN+rVV10": {"on_each_member's_sign": {"agree": 3, "disagree": 0}, "on_each_pair's_order": {"agree": 3, "disagree": 0}, "mean_difference": -0.333, "mean_absolute_difference_as_percent_of_the_mean_size": 1.8, "mean_absolute_difference_in_changes_between_members_as_percent_of_their_mean_size": 4.3}}}]}